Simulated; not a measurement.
{"formula": "Zn3TeSe2", "space_group": "Cc", "property": "lattice thermal conductivity", "of": {"temperature_K": 300}, "method": {"name": "the phonons' Boltzmann equation with three-phonon, four-phonon and isotope scattering, and wave-like tunnelling between branches, on forces from r²SCAN+rVV10", "program": "The DFT code, phono3py 4.13 and FourPhonon 1.3, with our own scripts for the force constants", "known_error": "In our test of r²SCAN near 300 K on 44 crystals that are bonded in three dimensions, it lay typically 13% above single crystals' measured values and 50% above polycrystals', and one in ten was off by a factor of 2."}, "notes": ["Te and Se are ordered here on sites with like surroundings, over which a real sample may mix them at random. The conductivity is the ordered model's. Scattering by disorder is left out, so the disordered alloy's may be several times lower, above all where it mixes unlike masses.", "The conductivity is a mean over directions, for the perfect lattice as it is at 0 K, whether or not that survives to this temperature.", "The force constants were fitted to the forces in 142 randomly displaced supercells, with Born charges found by perturbation theory with r²SCAN.", "The strongest bonds set the cubic forces' share, which says little of a loosely held atom.", "The carriers' medians are weighted by the heat that each mode carries, and that of the free path needn't be the product of the other two. These medians follow whichever modes still carry the heat, so more scattering can raise them.", "Branches are counted from the lowest at each wavevector.", "The phonons' mesh has 810 wavevectors, and a listed mode's share of the heat is that of all its equivalent wavevectors together. The modes nearest Γ also stand for the longer waves that the mesh misses, so their shares, and those of the lowest frequencies, depend on the mesh.", "Tunnelling between branches is in the conductivity, and is left out of the shares of the heat and of the medians.", "The grains' walls are taken to scatter every phonon. The values by axis within one grain have the bulk crystal's tunnelling.", "An element's sites are numbered in the order in which the structure lists them.", "Wavevectors q are in the reciprocal axes of the conventional cell.", "The values leave out spin–orbit coupling.", "The remaining notes are on the crystal's structure and ground state.", "The gap in r²SCAN+rVV10 is typically 20 to 30% too narrow, by our tests.", "With spin–orbit coupling a gap in r²SCAN+rVV10 is usually too narrow, so it needn't be nearer the real one than the gap without."], "values": {"conductivity_W_per_m_K": 11, "conductivity_by_axis_W_per_m_K": {"a": 12, "b": 10, "c": 12}, "principal_conductivities_W_per_m_K": [10, 11, 12], "isotopically_pure_conductivity_W_per_m_K": 12, "conductivity_in_100_nm_grains_W_per_m_K": 5.2, "conductivity_by_axis_within_one_100_nm_grain_W_per_m_K": {"a": 5.3, "b": 4.8, "c": 5.4}, "frequency_below_which_heat_is_carried_in_100_nm_grains_cm-1": {"50%": 53, "90%": 108}, "percent_of_heat_by_the_lowest_three_branches_in_100_nm_grains": 51, "lattice_thermal_diffusivity_mm2_per_s": 6.9, "isochoric_heat_capacity_MJ_per_m3_K": 1.63, "heat_carriers": {"median_free_path_nm": 140, "median_speed_km_per_s": 2.2, "median_lifetime_ps": 63, "percent_of_heat_capacity_that_carries_half_the_heat": 1.1}, "frequency_below_which_heat_is_carried_cm-1": {"50%": 39, "90%": 91}, "percent_of_heat_by_frequency_cm-1": {"0 to 20": 14, "20 to 40": 37, "40 to 60": 26, "60 to 80": 8, "80 to 100": 8, "100 to 120": 4, "over 120": 3}, "percent_of_heat_by_branch": {"1": 29, "2": 22, "3": 22, "4": 3, "5": 2, "6": 1, "7 to 36": 20}, "modes_that_carry_the_most_heat": [{"branch": 3, "at": "q = (0, 1/5, 0)", "equivalent_wavevectors": 2, "frequency_cm-1": 24, "speed_km_per_s": 4.3, "lifetime_ps": 230, "percent_of_heat": 2.5}, {"branch": 3, "at": "q = (0, 1/5, 1/9)", "equivalent_wavevectors": 4, "frequency_cm-1": 32, "speed_km_per_s": 4.1, "lifetime_ps": 130, "percent_of_heat": 2.3}, {"branch": 3, "at": "q = (1/9, 1/5, 0)", "equivalent_wavevectors": 4, "frequency_cm-1": 33, "speed_km_per_s": 4.2, "lifetime_ps": 130, "percent_of_heat": 2.2}, {"branch": 3, "at": "q = (1/9, 0, −1/9)", "equivalent_wavevectors": 2, "frequency_cm-1": 25, "speed_km_per_s": 3.9, "lifetime_ps": 190, "percent_of_heat": 1.7}, {"branch": 3, "at": "q = (1/9, 0, 0)", "equivalent_wavevectors": 2, "frequency_cm-1": 25, "speed_km_per_s": 4.5, "lifetime_ps": 140, "percent_of_heat": 1.6}, {"branch": 3, "at": "q = (1/9, 1/5, −1/9)", "equivalent_wavevectors": 4, "frequency_cm-1": 38, "speed_km_per_s": 4.4, "lifetime_ps": 76, "percent_of_heat": 1.5}, {"branch": 1, "at": "q = (1/9, 1/5, 0)", "equivalent_wavevectors": 4, "frequency_cm-1": 16, "speed_km_per_s": 2.5, "lifetime_ps": 230, "percent_of_heat": 1.4}, {"branch": 3, "at": "q = (0, 0, 1/9)", "equivalent_wavevectors": 2, "frequency_cm-1": 26, "speed_km_per_s": 4.5, "lifetime_ps": 120, "percent_of_heat": 1.4}], "heat_capacity_weighted_anharmonic_linewidth_percent_of_frequency": 1.0, "cubic_forces_at_classical_thermal_displacements_percent_of_harmonic": 21, "four_phonon_percent_of_heat_carrying_phonons_scattering": 15, "tunnelling_percent_of_conductivity": 2}, "structure": {"cell": {"a": 7.088, "b": 12.278, "c": 7.086, "beta": 109.43}, "sites": [["Zn", "4a", 0, 0.0824, 0], ["Zn", "4a", 0.0215, 0.2409, 0.5016], ["Zn", "4a", 0.0264, 0.4066, 0.0202], ["Te", "4a", 0.3911, 0.0853, 0.1315], ["Se", "4a", 0.39, 0.2541, 0.6326], ["Se", "4a", 0.3912, 0.4172, 0.1319]], "relaxed_in": "r²SCAN+rVV10", "starting_structure": "a calculated one from the Alexandria database"}, "ground_state": {"method": "r²SCAN+rVV10", "program": "dft", "energy_above_hull_meV_per_atom": 14, "magnetic_order": "none"}, "notes_on_the_results": {"notes": ["The direction of the lowest principal value lies along b.", "The conductivity would be 19% higher without four-phonon scattering, and 1% lower in the relaxation-time approximation.", "Our own correction for the longest sound waves, which phono3py's mesh samples poorly, gives 12% of the conductivity.", "Tunnelling isn't calculated again for the mean values without four-phonon scattering, with one isotope of each element and in grains, but is held at 0.19 W/(m K).", "By the fitted force constants, the lowest optical mode at Γ is 49 cm⁻¹, with 46% of its kinetic energy on Zn (16% on Zn3 and 15% on Zn1), 28% on Te and 27% on Se (13% on Se1 and 13% on Se2); and the lowest mode of the waves that double the cell, at q = (0, 0, 1/2), is 40 cm⁻¹, moving the atoms mostly along a, with 44% of its kinetic energy on Zn (15% on Zn3 and 15% on Zn1), 30% on Se (15% on Se1 and 15% on Se2) and 26% on Te.", "A separate calculation of its harmonic spectrum, by frozen waves, found no imaginary mode at its own wavevectors."]}, "run_times": {"this_property": ["Drawing of randomly displaced supercells: 2 s on 4 vCPUs (AMD EPYC).", "r²SCAN+rVV10 single point, 146 runs: from 8 s (36 atoms, 6 k-points) to 54 s (60 atoms, 12 k-points) on 16 vCPUs (AMD EPYC), summing to 51 min.", "r²SCAN DFPT permittivity and Born charges with their ground state (12 atoms, 60 k-points, 6×6×6 k-mesh for the density and further k-points of its own for the field's response): 2.1 min on 16 vCPUs (AMD EPYC).", "phono3py and FourPhonon, phonon Boltzmann transport with three-phonon scattering and randomly sampled four-phonon processes, after a fit of force constants to given forces (12 atoms, 810 three-phonon q-points): 9.1 min on 16 vCPUs (Intel Xeon).", "Together these used 16 vCPU-hours."]}}